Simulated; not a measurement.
{"formula": "NbIrCuAl", "space_group": "F-43m", "property": "Bader charges", "method": {"name": "r²SCAN, with Bader's analysis of the density", "program": "our DFT code", "known_error": "In our tests on over 100 crystals, our DFT code's and VASP's mean charges of an element differed by 0.01 e in the median, and by about 0.3 e at most, in perchlorates, where our DFT code's match a calculation with all the electrons."}, "notes": ["A Bader charge is not an oxidation state: in a salt it's usually smaller, and in an alloy it also counts how the atoms share the space.", "Our own script averages the atoms' charges, and gives any maximum of the density on a bond between two like atoms of a non-metal or metalloid to those atoms.", "The values leave out spin–orbit coupling.", "The remaining notes are on the crystal's structure and ground state.", "In an intermetallic compound, boride, carbide or silicide of a transition metal, the gap in r²SCAN can be too wide as well as too narrow."], "values": {"mean_charges_e": {"Nb": 1.32, "Ir": -2.73, "Cu": -0.38, "Al": 1.8}, "mean_basin_volumes_Å3": {"Nb": 12.9, "Ir": 25.8, "Cu": 13.2, "Al": 6.6}}, "structure": {"cell": {"a": 6.161}, "sites": [["Nb", "4a", 0, 0, 0], ["Ir", "4c", 0.25, 0.25, 0.25], ["Cu", "4d", 0.75, 0.75, 0.75], ["Al", "4b", 0.5, 0.5, 0.5]], "relaxed_in": "r²SCAN", "starting_structure": "a calculated one from the Open Quantum Materials Database"}, "ground_state": {"method": "r²SCAN", "program": "our DFT code", "energy_above_hull_meV_per_atom": 38, "magnetic_order": "none"}, "run_times": {"this_property": ["Our DFT code, r²SCAN single point with Bader charges (4 atoms, 15×15×15 k-mesh): 15 s on 4 vCPUs (AMD EPYC)."]}}